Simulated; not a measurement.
{"formula": "La5RuGa2", "space_group": "Pbam", "property": "electric field gradients and quadrupole couplings", "method": {"name": "r²SCAN", "program": "dft", "known_error": "In our tests on 74 crystals, 83 quadrupole couplings of various elements lay typically 10% from the measured ones, and within 25% four times in five, though small ones can be far off."}, "notes": ["The gradients are for atoms at rest. Vzz is the tensor's principal value of largest size. A coupling is the size of eQVzz/h, for the isotope's tabulated quadrupole moment Q (Stone, IAEA, INDC(NDS)-0833, 2021). A site's number counts its element's sites in the structure's order.", "At La1, La2, La3 and Ru, a coarser mesh of k-points may change the gradient by up to a quarter, or by 0.04 × 10²¹ V/m² where it is small."], "caution": "Some of these results are doubtful; see the notes after them.", "structure": {"cell": {"a": 8.089, "b": 12.216, "c": 4.765}, "sites": [["La", "2a", 0, 0, 0], ["La", "4g", 0.1434, 0.2987, 0], ["La", "4h", 0.1864, 0.5754, 0.5], ["Ru", "2c", 0, 0.5, 0], ["Ga", "4h", 0.0706, 0.8331, 0.5]], "relaxed_in": "r²SCAN", "starting_structure": "a calculated one from the Alexandria database"}, "values": {"sites": {"La1": {"Vzz_1e21_V_per_m2": 20.2, "asymmetry": 0.22, "isotope": "139La", "quadrupole_coupling_size_MHz": 101, "highest_NQR_line_MHz": 21.5}, "La2": {"Vzz_1e21_V_per_m2": 18.3, "asymmetry": 0.07, "isotope": "139La", "quadrupole_coupling_size_MHz": 91.2, "highest_NQR_line_MHz": 19.5}, "La3": {"Vzz_1e21_V_per_m2": -6.37, "asymmetry": 0.32, "isotope": "139La", "quadrupole_coupling_size_MHz": 31.7, "highest_NQR_line_MHz": 6.73}, "Ru": {"Vzz_1e21_V_per_m2": 12.2, "asymmetry": 0.93, "isotope": "101Ru", "quadrupole_coupling_size_MHz": 136, "highest_NQR_line_MHz": 36.4}, "Ga": {"Vzz_1e21_V_per_m2": 2.21, "asymmetry": 1.0, "isotope": "69Ga", "quadrupole_coupling_size_MHz": 9.14, "highest_NQR_line_MHz": 5.27}}}, "ground_state": {"method": "r²SCAN", "program": "dft", "energy_above_hull_meV_per_atom": 2, "magnetic_order": "none"}, "notes_on_the_results": {"notes": ["By Löwdin's projections, Ga's p orbital along the axis of Vzz holds 0.80 electrons, and the two across it 0.81 each on average. These counts move charge from anions to cations, so they compare only between sites with like neighbours, and to about 0.03 electron. In our tests an imbalance of under 0.2 electron followed the gradient poorly.", "Where the asymmetry is near 1, Vzz's sign and axis say little."]}, "run_times": {"this_property": ["r²SCAN single point with electric field gradients, 2 runs (16 atoms): 16 s (192 k-points) and 28 s (400 k-points) on 16 vCPUs (AMD EPYC).", "r²SCAN single point (16 atoms, 192 k-points): 24 s on 16 vCPUs (AMD EPYC).", "Together these used 18 vCPU-minutes."]}}